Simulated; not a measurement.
{"formula": "C5H8O3S2", "space_group": "P2_1/c", "property": "refractive index and optical absorption", "method": {"name": "r²SCAN+rVV10 by independent particles, moved to HSE06's gap, without excitons, local fields, phonons or spin–orbit coupling", "program": "dft", "known_error": "In our tests on three crystals of molecules or rare-gas atoms the refractive index was 6 to 9% too high, partly because their relaxed cells are denser than the measured ones."}, "notes": ["Local fields, which are strong in a molecule or a molecular ion, would lower the index most along its bonds, and can halve the birefringence, though they hardly changed a carbonate's.", "The onsets rest on HSE06's gap, which is too narrow in such crystals, and leave out excitons, which lower a real edge and so take back much of that error, or reverse it. In our two tests, that gap lay 0.3 and 0.4 eV above the measured edge of absorption.", "Coordinates of k are in the reciprocal axes of the conventional cell.", "The remaining notes are on the crystal's structure and ground state.", "In a crystal of molecules, the gap in r²SCAN+rVV10 was typically 35 to 45% narrower than by G₀W₀ in our tests."], "structure": {"cell": {"a": 4.641, "b": 14.476, "c": 11.655, "beta": 100.96}, "sites": [["C", "4e", 0.0268, 0.0822, 0.2105], ["C", "4e", 0.1746, 0.5046, 0.6808], ["C", "4e", 0.1918, 0.2116, 0.5007], ["C", "4e", 0.347, 0.1202, 0.5033], ["C", "4e", 0.3523, 0.6819, 0.3887], ["H", "4e", 0.0198, 0.562, 0.666], ["H", "4e", 0.0067, 0.2105, 0.4263], ["H", "4e", 0.0836, 0.5734, 0.2153], ["H", "4e", 0.1028, 0.2193, 0.5802], ["H", "4e", 0.1771, 0.1408, 0.2282], ["H", "4e", 0.2689, 0.005, 0.1028], ["H", "4e", 0.3505, 0.523, 0.7535], ["H", "4e", 0.3192, -0.0051, 0.5531], ["O", "4e", 0.1978, 0.6052, 0.3909], ["O", "4e", 0.2295, 0.0579, 0.5617], ["O", "4e", 0.4528, 0.6047, 0.0494], ["S", "4e", 0.3207, 0.7422, 0.7822], ["S", "4e", 0.4025, 0.1891, 0.9773]], "relaxed_in": "r²SCAN+rVV10", "starting_structure": "a measured one from the Crystallography Open Database"}, "values": {"refractive_index_at_long_wavelengths": 1.74, "electronic_permittivity": 3.03, "refractive_index_at_589_nm": 1.78, "refractive_index_at_589_nm_by_polarisation": {"at 13° from a": 1.69, "along b": 1.76, "at 24° from c": 1.88}, "birefringence_at_long_wavelengths": 0.153, "birefringence_at_589_nm": 0.192, "abbe_number": 24, "onset_of_direct_absorption_at_1_per_μm_eV": 4.26, "onset_above_band_gap_eV": 0.19, "onset_of_direct_absorption_at_10_per_μm_eV": 4.4, "direct_absorption_at_589_nm_per_μm": 0, "efficiency_of_an_ideal_solar_cell_0.5_μm_thick_by_direct_absorption_percent": 0.0}, "ground_state": {"method": "r²SCAN+rVV10", "program": "dft", "energy_above_hull_meV_per_atom": 175, "magnetic_order": "none"}, "notes_on_the_results": {"notes": ["Every transition is moved up by 0.89 eV, which makes the least direct gap 4.12 eV, as in HSE06. The band gap in HSE06 is 4.07 eV, and without phonons nothing is absorbed between the two.", "The transition across r²SCAN+rVV10's least direct gap, at the zone-boundary point k = (0.5, 0, 0), is forbidden or nearly so: its Kane energy 2|p|²/m is under 0.01 eV. The first transition at that point whose mean Kane energy is 1 eV or more lies 0.48 eV higher.", "Some polarisation reaches 1 per μm at 4.21 eV, and at 4.40 eV all of them do, a spread of 0.19 eV. The first polarisation lies at 33° from c and the last along b, 90° apart.", "Up to 11 eV, the mean ε₂, smoothed by 0.1 eV, has peaks of 2.6 at 4.6 eV, 2.0 at 6.0 eV, 2.1 at 8.0 eV and 3.0 at 10.3 eV.", "The remaining notes are on the crystal's structure and ground state.", "Its volume ends 6% smaller than in the measured structure from which it began. The calculation leaves out thermal and zero-point expansion."]}, "run_times": {"this_property": ["HSE06 single point with band energies (72 atoms, 8 k-points, bands at 4 k-points): 37 s on 32 vCPUs (Intel Xeon).", "r²SCAN+rVV10 single point with independent-particle optics (72 atoms, 20 k-points, 10-point k-mesh for the optics, 297 bands, k·p interpolation between the k-points): 82 s on 16 vCPUs (Intel Xeon).", "r²SCAN+rVV10 single point with independent-particle optics (72 atoms, 20 k-points, 1 k-point for the optics, 103 empty bands): 65 s on 16 vCPUs (Intel Xeon).", "Together these used 59 vCPU-minutes."]}}